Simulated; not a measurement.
{"formula": "MgSb2O6", "space_group": "P4_2/mnm", "property": "surface energy and band edges", "of": {"face": "(1 1 0)", "termination": "3 O, with Mg2Sb4O6 at 1.29 Å beneath it as cut"}, "method": {"name": "r²SCAN on a slab, with HSE06 for the band edges that are marked so", "program": "dft", "known_error": "In our tests on ten faces, ionisation energies were on average 0.4 eV off in HSE06 and 0.8 in r²SCAN, and up to 1.1 and 1.7 too low (MgO), and seven faces' affinities 0.3 and 0.4 eV off on average, and up to 0.9 and 1.2; the surface energy is untested."}, "notes": ["The band edges are the crystal's own, and leave out the face's states in the gap.", "The cut breaks 6.5 Sb–O (1.99 Å) and 3.3 Mg–O (2.05 Å) bonds per nm², for the two new faces together.", "The slab is bare and stoichiometric. A learned potential (PET-OMat) chose its cut and starting positions, from which r²SCAN relaxed it, with its middle held. A reconstruction may have been missed.", "The values leave out spin–orbit coupling.", "The remaining notes are on the crystal's structure and ground state.", "The gap in r²SCAN is typically 20 to 30% too narrow, by our tests."], "caution": "Some of these results are doubtful; see the notes after them.", "structure": {"cell": {"a": 4.668, "c": 9.264}, "sites": [["Mg", "2a", 0, 0, 0], ["Sb", "4e", 0, 0, 0.3323], ["O", "4f", 0.3101, 0.3101, 0], ["O", "8j", 0.3016, 0.3016, 0.328]], "relaxed_in": "r²SCAN", "starting_structure": "a measured one from the Crystallography Open Database", "slab": {"atoms": 108, "thickness_A": 19.8, "surface_cell": {"a": 6.6, "b": 9.26, "gamma": 90.0}}}, "values": {"surface_energy_J_per_m2": 1.44, "ionisation_energy_eV": 8.36, "electron_affinity_eV": 6.25, "ionisation_energy_hse06_eV": 9.29, "electron_affinity_hse06_eV": 6.09, "gap_at_face_eV": 1.07, "filled_surface_states_above_valence_top_eV": 0.81, "empty_surface_states_below_conduction_bottom_eV": 0.24, "tensile_surface_stress_averaged_over_directions_N_per_m": 0.3, "outer_atoms_move_out_from_slab_middle_A": {"O": 0.07}}, "ground_state": {"method": "r²SCAN", "program": "dft", "energy_above_hull_meV_per_atom": 0, "magnetic_order": "none"}, "notes_on_the_results": {"notes": ["The surface stress isn't converged with thickness: a thinner slab gives 0.7 N/m."]}, "run_times": {"this_property": ["The learned potential PET-OMat, first guess at the structure, which DFT may not use (18 atoms): 9 s on 4 vCPUs (Intel Xeon).", "The learned potential PET-OMat, screening and relaxations of candidate slabs, 3 runs (at most 128 atoms): from 2.0 min (1 face) to 5.2 min (13 faces) on 16 vCPUs, summing to 11 min.", "r²SCAN relaxation in a fixed cell (72 atoms, 6 k-points, cell with vacuum, 7 steps): 21 s on 16 vCPUs (AMD EPYC).", "r²SCAN single point (72 atoms, 12 k-points, cell with vacuum): 16 s on 16 vCPUs (Intel Xeon 6975P-C).", "r²SCAN single point, 3 runs (18 atoms): from 7 s (60 k-points) to 10 s (96 k-points) on 4 vCPUs (Intel Xeon), summing to 26 s.", "r²SCAN relaxation in a fixed cell, 5 runs (cell with vacuum): from 30 s (54 atoms, 8 k-points, 6 steps) to 67 s (90 atoms, 8 k-points, 5 steps) on 16 vCPUs (Intel Xeon), summing to 4.3 min.", "r²SCAN single point, 5 runs (cell with vacuum): from 23 s (54 atoms, 15 k-points) to 2.1 min (108 atoms, 12 k-points) on 16 vCPUs (Intel Xeon), summing to 4.8 min.", "r²SCAN single point, 3 runs (cell with vacuum): from 22 s to 25 s (both of those: 54 atoms, 6 k-points) on 4 vCPUs (AMD EPYC), summing to 70 s.", "r²SCAN single point with band energies, 3 runs (cell with vacuum): from 2.0 min (108 atoms, 12 k-points, bands at 14 k-points) to 2.1 min (90 atoms, 10 k-points, bands at 18 k-points) on 16 vCPUs (Intel Xeon), summing to 6.3 min.", "r²SCAN single point with band energies (18 atoms, 75 k-points, bands at 1 k-point): 8 s on 4 vCPUs (Intel Xeon).", "HSE06 single point (18 atoms, 75 k-points): 11 s on 16 vCPUs (AMD EPYC).", "HSE06 single point, 3 runs (cell with vacuum): from 2.4 min to 2.7 min (both of those: 54 atoms, 6 k-points) on 16 vCPUs (Intel Xeon), summing to 7.8 min.", "Together these used 9.3 vCPU-hours.", "These runs were for 3 cuts of its faces together."]}}